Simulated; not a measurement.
{"formula": "Sr2Au8Bi", "space_group": "C2/m", "property": "plasma frequency and Fermi velocity", "method": {"name": "r²SCAN", "program": "The DFT code and BoltzTraP2 26.3.1", "known_error": "In our tests on 28 metals, its plasma frequencies missed the measured ones by 13% in the median and were mostly too high, most of all in the magnets Fe and FeSn, at 1.7 and 2.6 times the measured."}, "notes": ["BoltzTraP2 interpolated the bands from 1880 irreducible k-points. The sums over the Fermi surface are at 300 K, without spin–orbit coupling. The plasma frequency is Drude's, unscreened. All electrons are taken to have one mean free path λ, which isn't calculated. Correlations that make electrons heavier are left out."], "structure": {"cell": {"a": 5.7, "b": 18.46, "c": 5.427, "beta": 120.49}, "sites": [["Sr", "4g", 0, 0.1569, 0], ["Au", "4h", 0, 0.2469, 0.5], ["Au", "4i", 0.302, 0, 0.1802], ["Au", "8j", 0.1353, 0.3733, 0.3042], ["Bi", "2c", 0, 0, 0.5]], "relaxed_in": "r²SCAN", "starting_structure": "a calculated one from the Alexandria database"}, "values": {"plasma_frequency_eV": 4.09, "rms_fermi_velocity_1e5_m_per_s": 6.77, "resistivity_times_mean_free_path_1e-16_ohm_m2": 21.8, "lowest_plasma_frequency_eV": 3.6, "highest_plasma_frequency_eV": 4.6, "resistivity_times_mean_free_path_along_best_axis_1e-16_ohm_m2": 17.5, "resistivity_times_mean_free_path_along_worst_axis_1e-16_ohm_m2": 28.5}, "ground_state": {"method": "r²SCAN", "program": "dft", "energy_above_hull_meV_per_atom": 83, "magnetic_order": "none"}, "notes_on_the_results": {"notes": ["The plasma frequency is 4.60 eV along b, 4.02 at 14° from a and 3.60 at 14° from the normal to the ab plane, with a root mean square of 4.09. On their own k-mesh, these sums have 0.31 states per eV and atom at the Fermi level.", "The resistivity times λ is 17.5 × 10⁻¹⁶ Ω m² along b, 22.1 at 15° from a and 28.5 at 15° from the normal to the ab plane, with a harmonic mean of 21.8."]}, "run_times": {"this_property": ["r²SCAN single point with band energies, 9 runs (11 atoms, 216 k-points): from 16 s (bands at 102 k-points) to 81 s (bands at 320 k-points) on 16 vCPUs, summing to 6.3 min.", "BoltzTraP2, band interpolation and Boltzmann transport, 4 runs (11 atoms, 5 bands): from 7 s (102 irreducible k-points) to 17 s (1,880 irreducible k-points) on 4 vCPUs (Intel Xeon), summing to 47 s.", "Together these used 1.7 vCPU-hours."]}}